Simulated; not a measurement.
{"fragment": "SiH3", "formula": "SiH3", "covered_by": "PF3*, 3 in the cell, or 2.6 a nm²", "face": "NiSi(111)", "about": "Part of a network of reactions for the thermal atomic layer deposition of NiSi on itself. The slab was cut from the crystal at rev-vdW-DF2's lattice (a = 5.156, b = 3.364, c = 5.600 Å), and is 8.2 Å thick, with its lowest 57% of atoms held and Ni and Si outermost. In rev-vdW-DF2 it had the lowest surface energy, by only 1 to 3%, of 39 endings of 9 low-index faces that aren't polar, each in its smallest cell, at chemical potentials midway between those of the film's equilibria with its two neighbouring solids. In rev-vdW-DF2's tests of this slab with Cl, CO and an adatom, a finer k-mesh than the energies' moved an energy of adsorption by up to 0.01 eV (0.8%), a wider cell (where the site was the same) by 0.009 eV (0.7%), and more held layers by 0.03 eV (2.3%), where the percentages are of those energies' mean size.", "method": "Plane-wave PAW DFT in our DFT code. rev-vdW-DF2 made the structures and vibrations, from starts that learned potentials proposed, and r²SCAN+rVV10, optB88-vdW and RPBE are single points on those structures. optB88-vdW is close kin to rev-vdW-DF2, so their agreement shows little. RPBE has no dispersion, so it binds large fragments too weakly, to the slab and to each other. A star marks what is adsorbed. Energies are electronic, with no zero-point energy unless they say so. PET-MAD ran with D3 dispersion. The slab is Ni42Si48, with its lowest 51 atoms held, in a cell of 1.16 nm² by 25 Å, with a dipole correction. Its k-mesh is 2×2 shifted for structures and 3×3 shifted for energies, which are extrapolated from a Gaussian smearing of 0.2 eV. Each energy had a search for lower electronic states. rev-vdW-DF2's also tested for a magnet, and the other methods have spin only where it found one. In a bond or a structure the slab's atoms are marked (s) and the layer's (l), and z is from the slab's highest atom under the layer alone. Atoms count as bonded within 1.22 times the sum of their covalent radii plus 0.1 Å, and hollows of different stacking aren't told apart. Wavenumbers are with the slab held still, so by the reduced mass the stretch of a bond to one of its atoms is too low, by up to about half where that atom is much the lighter. The layer is held still too, so the stretch of a heavy atom's bond to one of its light atoms can be several times too low. The layer's copies are spectators, and whatever the equation names is added to them. Every structure has that same count, which stay whole on the slab but are arranged anew, and its energy is taken against the layer alone, as its own search arranged it, which needn't be the lowest way. What is added can squeeze the spectators into the rest of a small cell, which can cost more than on a wide face at this coverage. Only a metal atom that is added, bare or in a complex, may bond to spectators, and not if one of its ligands is their like. Any other bond to one counts as another species, and so as another step. Whether such a layer would form, or last at a process's temperature, isn't tested here.", "the_layer_alone_in_rev-vdW-DF2": {"copies_by_their_bonds": {"P to 1 Ni": 3}}, "known_errors": ["Against 9 binding energies of H, O and small molecules on Ru, Rh and Ir, derived from measurements, the mean absolute error was 0.33 eV (29% of the mean size) in rev-vdW-DF2, 0.49 (43%) in r²SCAN+rVV10, 0.33 (29%) in optB88-vdW and 0.29 (25%) in RPBE. In rev-vdW-DF2, all of them were too strong. RPBE's error is mostly that of NH₃ and two alkanes, which it binds too weakly or not at all. In rev-vdW-DF2, 7 differences between them of over 0.2 eV (0.61 on average) were 25% off, and 100% had the right sign. So rev-vdW-DF2 missed our pass mark (0.2 eV and 25%, with differences under 50% off and 85% right in sign). Trends between faces are barely tested. No measured case had a halogen, a precursor or a large ligand, or was on Mo or a compound.", "That check is of clean faces. Among spectators only two values were checked, water's binding among O on Ru and CO's barrier to burning among O on Rh (with 0.44 of a layer, against the measured 0.5), and the mean absolute error was 0.18 eV (20% of the mean size) in rev-vdW-DF2, 0.33 (37%) in r²SCAN+rVV10, 0.18 (21%) in optB88-vdW and 0.27 (30%) in RPBE. These are too few for a pass.", "A lower arrangement may exist. A fragment that is no step's reactant has seldom had such a start.", "Of 161 random states and tops on covered faces, a search twice as long from another seed found one lower by over 0.1 eV for 29 (18%), by 1.12 eV at most, and only a higher one for 25. It found one for 1 of the 2 that had none.", "In 14 random cases with no spin in the narrower cells, VASP's r²SCAN+rVV10 gave the saddles' heights over their two ends within 0.008 eV of this program's on average (1.0% of their mean size), and 0.04 eV at worst."], "search": "The learned potential PET-MAD relaxed 62 starts, and then 32 changes to the lowest. Another learned potential relaxed the lowest again. DFT relaxed 5 of the proposed structures.", "reaction": "SiH4(g) → SiH3* + 0.5 H2(g)", "its_energy_eV": {"covered": {"rev-vdW-DF2": -0.9, "r²SCAN+rVV10": -1.03, "optB88-vdW": -0.93, "RPBE": -0.32, "range": "0.71 eV, 89% of their mean size (0.13 eV without RPBE)", "signs": "agree"}, "clean": {"rev-vdW-DF2": -0.88, "r²SCAN+rVV10": -0.97, "optB88-vdW": -0.89, "RPBE": -0.53}}, "rise_from_the_clean_face_eV": {"rev-vdW-DF2": -0.03, "r²SCAN+rVV10": -0.06, "optB88-vdW": -0.05, "RPBE": 0.21, "range": "0.27 eV, of values near zero (0.03 eV without RPBE)", "signs": "differ, but only by RPBE's"}, "in_rev-vdW-DF2": {"bonded": "Si to 1 Si", "bonded_on_the_clean_face": "Si to 1 Si", "bonds_to_the_slab_Å": {"Si1–Si(s)": [2.37]}, "own_bonds_Å": {"Si1–H2": 1.49, "Si1–H3": 1.49, "Si1–H4": 1.5}, "bader_charge_e": 0.09, "bader_charges_e": {"Si1": 2.0, "H2": -0.63, "H3": -0.63, "H4": -0.64}, "work_function_eV": {"the_layer_alone": 5.04, "with_it": 5.0}, "wavenumbers_cm-1": "89 138 259 280 463 503 827 906 914 2101 2155 2167", "to_the_nearest_spectators_Å": ["Si1–F(l) 3.55", "Si1–P(l) 3.63", "Si1–F(l) 3.79"], "structure_Å": "Si1 0.00 0.00 2.30; H2 1.15 -0.21 3.22; H3 -1.21 -0.68 2.86; H4 -0.26 1.47 2.19; Si(s) 0.56 -0.73 0.11; F(l) -3.29 1.20 2.90; P(l) 1.43 -3.33 2.05; F(l) 3.20 1.96 2.83"}, "run_times": ["a search for a fragment's layers with the learned potential PET-MAD (126 atoms): 3,081 s on 16 vCPUs (AMD EPYC).", "anneals by molecular dynamics, and relaxations with a learned potential, and not DFT (102 atoms): 28 s on one shared H100.", "relaxations with a learned potential, and not DFT, 2 runs (102 to 106 atoms): 1 to 2 s each on one shared H100.", "rev-vdW-DF2 relaxation of a slab in our DFT code, 9 runs (102 to 106 atoms): 79 to 897 s each on 16 vCPUs (AMD EPYC, Intel Xeon).", "rev-vdW-DF2 single point on a slab in our DFT code, with a search for lower electronic states, 3 runs (102 to 106 atoms): 101 to 505 s each on 16 vCPUs (AMD EPYC, Intel Xeon).", "a search for a fragment's poses with the learned potential PET-MAD (94 atoms): 210 s on 16 vCPUs (AMD EPYC).", "a search for a fragment's poses among spectators with the learned potential PET-MAD (106 atoms): 675 s on 16 vCPUs (Intel Xeon).", "r²SCAN+rVV10 single point on a slab in our DFT code, with a search for lower electronic states, 2 runs (102 to 106 atoms): 214 to 225 s each on 16 vCPUs (AMD EPYC, Intel Xeon).", "optB88-vdW single point on a slab in our DFT code, with a search for lower electronic states, 2 runs (102 to 106 atoms): 52 to 63 s each on 16 vCPUs (AMD EPYC).", "RPBE single point on a slab in our DFT code, with a search for lower electronic states, 2 runs (102 to 106 atoms): 46 to 51 s each on 16 vCPUs (AMD EPYC).", "rev-vdW-DF2 force constants of an adsorbate by finite differences in our DFT code (106 atoms): 298 s on 16 vCPUs (AMD EPYC)."]}